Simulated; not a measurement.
{"film": "amorphous In–Zn oxide (In:Zn = 5:1)", "defect": "two H in an oxygen vacancy", "series": "Pairs of H in oxygen vacancies in amorphous In–Zn oxide (In:Zn = 5:1), from site to site", "method": "Plane-wave PAW DFT in our DFT code, at the one k-point (¼, ¼, ¼) and at the film's own fixed lattice. r²SCAN found the structures, with the middle of a smooth cutoff at 330 eV in the searches and then at 540 eV. HSE06, DD-PBE0 and HISS are single points at those structures, at 510 eV. DD-PBE0 has 1/ε∞ = 0.244 of exact exchange, by the film's calculated ε∞, and HISS is a double range-separated hybrid. An even number of electrons was relaxed without spin, and then tested for a lower magnetic state in r²SCAN, but in the hybrids only at saddles with a narrow gap. \"HSE06, relaxed\" is no single point, but has each structure converged again in HSE06. At each charge DFT relaxed starting structures about the site, and for a full shell that stayed there a learned potential proposed more. The lowest form at the site was taken, which needn't be the lowest in the cell. Where hops were searched, it then settled, step by step, into any lower minimum that it reaches with its electrons kept, either over less than 0.2 eV or, if that minimum is no hop away, by a way no higher than its lowest hop. Values are for the settled form unless they say otherwise. At charge 0 only forms with both H on metals were searched, and others may lie lower. At +2, which was searched less widely, the pair is H₂, or one H on metal with a hydroxyl near it. A formation energy has the Fermi level at the conduction edge, counts O from ½O₂ and H from ½H₂ at rest, and has Kumagai and Oba's correction for a charge's images. A level (q/q′) is the Fermi level at which those charges tie. Levels are counted from the same method's conduction edge in the perfect cell, with its atoms at rest, so a negative one is in the gap and a positive one in the band. That edge is at Γ, from a 2×2×2 mesh. Electrons that spread over more than a quarter of the atoms are the band's, and give no value. Atoms' shares and charges, lengths and harmonic wavenumbers are r²SCAN's. A free energy adds the ideal gas and three modes for each atom that comes or goes, and no other change in the film's vibrations or edges. To see whether the glass itself had relaxed, each full shell's form was undone, with any missing O put back in the best of up to 25 holes. A form one hop away wasn't, and may include such a gain. It's the end of one of the lowest few hops, and others may end lower. In, Ga and Zn count as bonded to O within 2.65, 2.35 and 2.5 Å, and to H within 2.45, 2.2 and 2.25. A bond to O is broken or made if it passes that by 0.15 Å on both sides. Coordinates are in Å from the O, the vacant site, the H or the middle of two H.", "film's_making": "The film is modelled by 7 cubic, periodic and stoichiometric cells of 174 atoms, with no surface and no hydrogen of their own. A learned potential cooled each from a melt, at 30 K/ps from 1,900 to 700 K, at no pressure. Most compositions were cooled more slowly, but those like this one then tend to crystallise. 1 more of this film's cells was dropped for beginning to crystallise. r²SCAN relaxed the cells to zero pressure, though a cube keeps a shear stress of about 1 GPa, and aged them: it put a vacancy (neutral, and +2) or a proton at each O, or a hydride beside each metal atom, relaxed, undid that and relaxed again, and kept any form that was over 0.04 eV lower with no O–O or metal–metal bond. A wider search can still find lower ones. A sputtered or ALD film isn't made so, and its structure may differ.", "known_errors": "At 34 sites r²SCAN's search was repeated with twice the effort and another seed. Of their 60 forms, 49 kept their energy within 0.05 eV. Seven came out lower, by up to 0.4 eV (about 30% of r²SCAN's gap), and four higher, by up to 0.75. Forms in five compositions were relaxed again in cells eight times as large, in r²SCAN at the lower cutoff and with no new search. Some bare vacancies then gave their electrons to the band, and fell by 0.4 to 1.5 eV (30% of r²SCAN's gap or more), so the small cell can hold forms that a film wouldn't. They were all three neutral ones whose filled level lay within 0.3 eV of the conduction edge, three of 13 from there to 0.7, and seven of nine at +1 within 0.6, but none of 13 deeper forms. With electrons kept at the defect, 39 levels moved by 0.05 eV (root mean square; 4% of that gap), and 81 formation energies by 0.06, but 20 others, in which more than five atoms move over 0.5 Å, by 0.18 (15%). At the same structures, 16 r²SCAN levels differed in VASP by 0.04 eV, and 40 formation energies by 0.07 (root mean squares; 3 and 5% of the gap). From each method's conduction edge, 29 levels lay on average 0.57 eV higher in r²SCAN than in the RPA with G₀W₀'s edge, and 0.40 higher in HSE06 (19 and 14% of G₀W₀'s gap). DD-PBE0's and HISS's differed from the RPA's by 2 and 5% of it (root mean squares), though their gaps are 17% wider.", "lab_check": "We found no measured thermodynamic level or formation energy of this defect in an amorphous film, so those and their trends with composition are unchecked. HSE06's gap of amorphous InGaZnO₄ is 21% under measured ones, and DD-PBE0's and HISS's are 8 to 9% over.", "cell": {"atoms": "In60 Zn12 O102", "side_Å": 13.3, "film's_density_g/cm³": 6.63}, "site": "cell 1, site 151 (In4Zn), an O that was chosen at random, apart from its cell's others", "that_O_in_the_perfect_film": {"its_metals_(and_how_many_O_each_has)": "Zn at 2.04 Å (5 O), In at 2.27 Å (6 O), In at 2.32 Å (6 O), In at 2.43 Å (6 O), In at 2.53 Å (6 O)", "Bader_charge_e": -1.31, "electron's_potential_energy_over_the_mean_at_O_eV": 0.16, "atoms_within_3.5_Å_xyz": "O 0.00 0.00 0.00; Zn 0.26 -1.99 -0.40; In 0.71 0.63 -2.07; In 1.27 -0.06 1.94; In -2.35 -0.53 -0.31; In -0.66 2.40 0.44; O 1.24 2.09 1.33; O -1.62 0.02 -2.27; O 0.75 -2.16 1.78; O 0.82 -1.51 -2.44; O -0.18 2.56 -1.64; O -2.60 1.65 -0.22; O -1.62 -2.63 -0.91; O -0.46 -0.13 3.23; O 3.13 0.13 0.92; Zn 2.84 1.86 0.12; O -2.59 -1.67 1.48"}, "cell's_gap_eV": {"r²SCAN": 0.87, "HSE06": 1.89, "DD-PBE0": 2.52, "HISS": 2.82, "HSE06, relaxed": 1.94}, "calculated_static_permittivity_in_the_correction": 15.4, "charges": [{"charge": "+2", "starting_structures": "31, of which 1 went to another place or bonding", "hydrogen_is": "one H on metal and a hydroxyl", "hydrogen": [{"nearest_O_Å": 2.719, "its_metals": "Zn at 1.73 Å (3 O), In at 1.95 Å (5 O)", "other_H_Å": 4.408, "Bader_charge_e": -0.46}, {"nearest_O_Å": 0.966, "next_O_Å": 2.24, "between_those_O_Å": 2.65, "nearest_O's_metals": "Zn at 2.03 Å (5 O), In at 2.15 Å (5 O), In at 2.30 Å (6 O)", "other_H_Å": 4.408, "Bader_charge_e": 0.58}], "from_the_chosen_site_Å": 2.35, "film's_change": {"furthest_move": "O by 0.61 Å", "move_over_0.5_Å": "2 O and 1 In", "bonds_broken": "1 In–O and 1 Zn–O", "bonds_made": "2 In–O"}, "atoms_within_3.5_Å_xyz": "In 0.30 -0.46 0.02; O -0.61 1.53 0.48; O 0.17 0.46 -1.92; O -1.95 -0.98 -0.03; H 0.11 -1.37 1.72; H -0.11 1.37 -1.72; O 2.27 0.44 0.20; O 0.48 -2.40 -0.95; In -2.76 1.03 -0.33; Zn -1.47 -2.41 -1.29; In -1.16 1.60 2.53; Zn 2.35 0.84 2.19", "H's_wavenumbers_cm⁻¹": [3736, 1309, 973, 796, 750, 569], "formation_energy_eV": {"r²SCAN": 1.22, "HSE06": 1.29, "DD-PBE0": 1.85, "HISS": 2.19, "HSE06, relaxed": 1.38}, "of_which_the_images'_correction_in_r²SCAN_eV": 0.32, "to_add_for_a_free_energy_eV": {"for its O, against 0.2 bar of O₂": {"100 °C": -0.37}, "for its H, against 0.05 bar of H₂": {"100 °C": 0.73}, "note": "Those two gases can't be in equilibrium together. In H₂, water sets a far lower potential for O, which wasn't calculated."}}, {"charge": "+1", "starting_structures": "2, of which 1 gave electrons to the conduction band", "hydrogen_is": "two H on metals", "hydrogen": [{"nearest_O_Å": 2.598, "its_metals": "Zn at 1.72 Å (3 O), In at 2.10 Å (5 O)", "other_H_Å": 1.739, "Bader_charge_e": -0.26}, {"nearest_O_Å": 2.743, "its_metals": "Zn at 1.77 Å (3 O), In at 1.95 Å (5 O)", "other_H_Å": 1.739, "Bader_charge_e": -0.32}], "from_the_chosen_site_Å": 0.37, "film's_change": {"furthest_move": "In by 0.63 Å", "move_over_0.5_Å": "1 In, 1 O and 1 Zn", "bonds_broken": "2 In–O and 1 Zn–O", "bonds_made": "3 In–O and 1 Zn–O"}, "formation_energy_eV": {"r²SCAN": 4.4, "HSE06": 4.6, "DD-PBE0": 4.88, "HISS": 5.28}, "of_which_the_images'_correction_in_r²SCAN_eV": 0.09}, {"charge": "0", "starting_structures": "39", "hydrogen_is": "two H on metals", "hydrogen": [{"nearest_O_Å": 2.604, "its_metals": "Zn at 1.85 Å (3 O), In at 1.87 Å (5 O)", "other_H_Å": 2.279, "Bader_charge_e": -0.46}, {"nearest_O_Å": 2.747, "its_metals": "Zn at 1.76 Å (3 O), In at 1.84 Å (5 O)", "other_H_Å": 2.279, "Bader_charge_e": -0.44}], "from_the_chosen_site_Å": 0.35, "film's_change": {"furthest_move": "O by 0.67 Å", "move_over_0.5_Å": "1 O, 1 In and 1 Zn", "bonds_broken": "1 In–O and 1 Zn–O", "bonds_made": "2 In–O and 1 Zn–O"}, "atoms_within_3.5_Å_xyz": "H -0.98 -0.03 0.58; H 0.98 0.03 -0.58; Zn 0.05 -1.39 -0.12; In 0.71 0.94 -2.16; O 0.72 -1.67 1.84; In 1.34 0.35 2.21; O -1.64 0.33 -2.08; In -2.73 -0.08 -0.09; O 1.06 2.32 1.31; O -1.60 -2.46 -0.93; In -0.81 2.94 0.48; O 1.23 -2.97 -0.49; O -0.23 2.85 -1.55; O 3.13 0.55 1.06; O -0.50 0.21 3.32; O 0.83 -1.11 -3.07; O -2.73 2.13 -0.20; Zn 2.72 2.19 0.11", "H's_wavenumbers_cm⁻¹": [1512, 1300, 996, 826, 760, 620], "formation_energy_eV": {"r²SCAN": 3.67, "HSE06": 3.45, "DD-PBE0": 3.45, "HISS": 3.62, "HSE06, relaxed": 3.46}, "to_add_for_a_free_energy_eV": {"for its O, against 0.2 bar of O₂": {"100 °C": -0.37}, "for its H, against 0.05 bar of H₂": {"100 °C": 0.6}, "note": "Those two gases can't be in equilibrium together. In H₂, water sets a far lower potential for O, which wasn't calculated."}}], "level_(+2/0)_from_the_conduction_edge_eV": {"r²SCAN": 1.22, "HSE06": 1.08, "DD-PBE0": 0.8, "HISS": 0.72, "HSE06, relaxed": 1.04}, "stable_charge_at_the_conduction_edge,_before_any_hop": {"r²SCAN": "+2", "HSE06": "+2", "DD-PBE0": "+2", "HISS": "+2", "HSE06, relaxed": "+2"}, "those_methods_agree_on_it": true, "formation_energy_of_this_site's_vacancy_with_no_H,_before_any_settling_elsewhere,_by_charge_eV": {"+2": {"r²SCAN": 2.32, "HSE06": 2.35, "DD-PBE0": 2.93, "HISS": 3.36, "HSE06, relaxed": 2.43}}, "energy_of_filling_it_from_H₂,_for_each_H,_with_electrons_at_the_conduction_edge_eV": {"from charge +2 to 0": {"r²SCAN": 0.68, "HSE06": 0.55, "DD-PBE0": 0.26, "HISS": 0.13, "HSE06, relaxed": 0.52}}, "notes": ["At charge +1, in relaxed HSE06, the electrons lie in the conduction band, so there is no value.", "At charge +1, the program warns of gap_may_close in relaxed HSE06.", "At charge +1, relaxing in HSE06 led to another structure, with a move of 1.5 Å, so that has no value."], "note_on_the_runs": "A run of rough relaxations has up to four, with the time of all and the steps of the longest.", "run_times": ["rough r²SCAN relaxations of a search, in our DFT code, 28 runs (174 to 175 atoms): 71 to 731 s each on 8 vCPUs (AMD EPYC).", "relaxations with a learned potential, and not DFT, 2 runs (175 atoms): 6 s each on one shared H100.", "r²SCAN relaxation and single point, in our DFT code, 5 runs (174 to 175 atoms): 222 to 618 s each on 8 vCPUs (AMD EPYC).", "single points in HSE06, DD-PBE0, HISS, with the search for lower states, in our DFT code, 4 runs (174 to 175 atoms): 38 to 108 s each on one H200.", "HSE06 relaxation and single point, in our DFT code, 4 runs (174 to 175 atoms): 21 to 76 s each on one H200.", "r²SCAN force constants by finite differences, in our DFT code, 3 runs (174 to 175 atoms): 276 to 1,018 s each on 8 vCPUs (AMD EPYC).", "the molecule O₂ in each method, in our DFT code (2 atoms): 76 s on one H200.", "the molecule H₂ in each method, in our DFT code (2 atoms): 63 s on one H200.", "rough r²SCAN relaxations of a search, in our DFT code (174 atoms): 17 s on one H200.", "r²SCAN relaxation and single point, in our DFT code (174 atoms): 19 s on one H200.", "single points in r²SCAN, HSE06, DD-PBE0, HISS, with the search for lower states, in our DFT code (174 atoms): 143 s on one H200.", "single points in HSE06, with the search for lower states, in our DFT code (174 atoms): 45 s on one H200."]}